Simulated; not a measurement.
{"material": "amorphous SiO₂/largely crystalline HfO₂ with an oxide layer of 50% Pb and 50% Ti", "family": "dipole layers between amorphous silica and largely crystalline hafnia", "design": {"dopant": "Ti", "codopant": "Pb", "share": 50}, "added_cations_1e14_per_cm2": {"Pb": 3.63, "Ti": 3.63}, "method": "Learned potentials made this structure. NEP89 quenched the two films, and PET-MAD relaxed them, and then, with every mass set to 25 u, melted the middle of the stack at 5000 K, held it at 3200 K for 4.5 ps, cooled it to 1400 K in 9 ps and then to 100 K, and relaxed it. r²SCAN at 500 eV (PAW, Γ point, dipole correction) then relaxed it for up to 12 steps, towards 0.12 eV/Å. Atoms tagged 0 stayed where the potentials put them, and those tagged 2 moved as one body. The undoped stacks' and crystalline oxides' values were calculated beforehand in the DFT code, with the same PAW files. A threshold shift is the vacuum step of a blank, which is the same stack with a layer of HfO₂, less this stack's.", "check_against_measurements": "This method missed its check: for six elements, differences between mean shifts were 0.32 V off, where 0.25 was allowed and predicting no change gives 0.44. That supports a large change's direction, and not its size. The other quantities are unchecked. No measured shift was compared for Pb. Measured with Ti alone, in other stacks: about +0.25 V for 1 nm of its oxide (Maeng et al., Applied Physics Letters 96, 082905, 2010).", "limits": "There is no silicon channel, gate metal or fixed charge, and the layer was put at the interface by hand. The potentials have no explicit long-range electrostatics. PET-MAD's energies favour large dipoles more than r²SCAN's do, so it probably exaggerates differences between layers. The slab's free faces can set its gap. The melt's height is fixed by an assumed volume for each oxide, which the added thickness mostly repeats.", "note": "This is one small glass. Its step scatters from glass to glass by 0.6 to 1.2 V, depending on the layer, so only the mean of many is a prediction. A state's shares are as the DFT code divides it among the atoms, and another division would give other shares.", "zero_of_the_shifts": "The blank only adds HfO₂ to HfO₂, which should shift nothing, yet its vacuum step lies 0.26 ± 0.05 V from that of the stack with no layer, for an unknown cause. So the zero of these shifts is unsure by about that much, and those from the blank were mostly more negative than the measured ones.", "threshold_shift_of_all_cells_V": {"mean": -0.456, "standard_error": 0.061, "cells": 127, "mean_from_the_stack_with_no_layer": -0.196}, "r2SCAN": {"vacuum_step_hafnia_less_silica_eV": -1.728, "slab_gap_eV": 3.065, "highest_filled_state_shares": {"Si": 0.03, "O": 0.83, "Hf": 0.0, "Pb": 0.13, "Ti": 0.01}, "lowest_empty_state_shares": {"Si": 0.01, "O": 0.25, "Hf": 0.03, "Pb": 0.01, "Ti": 0.69}, "threshold_shift_V": 0.034, "largest_force_left_eV_per_angstrom": 0.108, "dopants": {"Pb": {"effective_coordination_number": 3.81, "oxygen_bond_angstrom": 2.405, "share_of_its_oxygens_on_Si": 0.43, "share_of_its_oxygens_on_Hf": 0.64}, "Ti": {"effective_coordination_number": 4.28, "oxygen_bond_angstrom": 1.853, "share_of_its_oxygens_on_Si": 0.33, "share_of_its_oxygens_on_Hf": 0.53}}, "Si_O_Si_bridges": 40, "oxygens_on_one_Si": 16, "O_O_bonds": 0}, "structure_from_the_learned_potentials": {"cell_angstrom": [10.5, 10.5, 29.0], "elements": "Si O O O O O Si O O O O O Si Si O Si O O O Si O O O Si O Si Si Si O O Si Si O Si Si Si O O O Si Si O Si O O Si O O O O O Si O Si O O O O Si O Si O Si O O O O O O O O O O O O O O O Hf Hf O O O O O Hf Hf Hf Hf O O O O O O O Hf O Hf Hf O Hf O Hf Hf O O O O O Hf O O O O O O Hf O O O Hf O O Hf Hf O Hf O O Hf O Hf Hf O Hf O O O O O O Hf Hf O Pb Pb O O Ti O O O O Ti Pb O Ti O O O Ti Pb O", "tags": "11011111001111111000010010000111011000100000100000101010101000101110011111122212122121211121221121222221222111211212211212111112221221221112221111111111111111111111", "positions_angstrom": [[10.054, 2.452, 11.414], [3.235, 7.567, 18.146], [5.498, 1.942, 7.624], [5.619, 8.15, 11.794], [8.969, 3.625, 11.166], [3.76, 7.779, 9.787], [2.561, 6.842, 9.254], [8.758, 7.247, 18.041], [8.62, 5.064, 6.525], [3.021, 6.167, 7.831], [2.096, 0.246, 11.462], [5.308, 3.541, 13.876], [5.013, 8.632, 10.383], [4.08, 2.437, 13.787], [10.459, 3.609, 14.185], [9.775, 8.872, 13.894], [4.038, 4.849, 12.04], [2.45, 4.68, 5.622], [6.457, 4.384, 7.854], [3.416, 8.642, 6.086], [3.221, 0.674, 7.264], [8.198, 5.78, 9.088], [1.993, 8.897, 6.882], [6.089, 3.212, 6.802], [7.171, 0.658, 14.454], [8.752, 9.887, 7.147], [2.376, 6.126, 6.316], [6.188, 8.374, 7.637], [5.011, 3.895, 5.799], [3.652, 1.783, 9.737], [1.307, 3.703, 13.313], [3.567, 0.837, 11.072], [9.232, 0.253, 5.847], [5.385, 4.94, 12.976], [9.803, 3.654, 15.67], [0.744, 7.982, 7.408], [3.233, 3.182, 7.617], [9.786, 8.64, 7.319], [1.148, 7.615, 8.944], [7.53, 5.58, 7.641], [8.826, 3.444, 6.426], [0.48, 1.343, 7.465], [0.002, 1.269, 5.905], [3.533, 9.895, 5.055], [2.225, 5.794, 10.431], [3.462, 3.5, 6.018], [7.404, 2.807, 5.954], [4.726, 8.61, 7.019], [8.807, 0.345, 8.466], [3.287, 2.171, 5.111], [3.047, 7.217, 12.607], [3.953, 1.818, 8.166], [9.456, 1.362, 12.468], [2.821, 0.724, 5.658], [1.495, 5.247, 12.898], [9.991, 2.781, 5.498], [4.109, 1.748, 12.31], [9.069, 2.975, 7.968], [2.715, 5.804, 11.984], [6.768, 6.92, 7.218], [9.789, 1.638, 8.525], [0.836, 6.633, 6.478], [1.898, 10.104, 12.966], [7.237, 9.408, 6.973], [4.524, 10.143, 10.603], [10.363, 1.756, 9.991], [8.462, 4.629, 15.74], [3.229, 7.18, 5.405], [1.272, 0.677, 5.144], [6.672, 4.858, 12.007], [4.392, 1.45, 15.017], [6.162, 8.575, 9.237], [0.802, 7.31, 17.028], [8.951, 5.298, 20.362], [1.072, 2.134, 19.546], [10.109, 5.331, 23.896], [2.052, 5.337, 23.935], [7.62, 3.589, 22.127], [4.917, 10.414, 19.781], [0.904, 0.082, 23.515], [0.276, 4.744, 16.427], [10.146, 3.581, 21.938], [2.053, 8.831, 23.935], [0.771, 5.432, 19.195], [4.853, 5.343, 23.876], [2.683, 1.715, 18.304], [3.484, 8.836, 22.4], [10.275, 3.741, 19.796], [9.649, 6.471, 16.364], [3.728, 8.904, 20.349], [4.855, 1.842, 23.878], [0.667, 8.559, 19.412], [10.146, 7.083, 21.939], [4.894, 7.088, 21.918], [3.926, 1.751, 20.159], [6.847, 0.288, 19.408], [8.737, 5.339, 22.423], [7.323, 9.738, 16.698], [8.736, 1.839, 22.422], [0.904, 7.084, 23.517], [7.622, 7.091, 22.127], [6.145, 0.091, 23.51], [4.853, 8.84, 23.874], [4.603, 8.051, 13.503], [0.905, 3.583, 23.517], [2.366, 0.083, 22.117], [4.894, 3.586, 21.922], [5.486, 5.551, 18.727], [9.136, 1.804, 20.345], [4.373, 0.384, 17.816], [6.146, 3.59, 23.51], [9.634, 2.031, 15.94], [5.947, 8.476, 19.107], [7.293, 5.341, 23.94], [5.098, 8.939, 15.26], [2.368, 3.586, 22.12], [10.109, 8.839, 23.894], [7.914, 1.935, 18.702], [9.166, 3.425, 18.237], [2.055, 1.832, 23.934], [1.894, 10.418, 18.832], [6.146, 7.091, 23.507], [2.679, 3.233, 14.034], [9.72, 10.074, 15.076], [4.546, 7.073, 19.636], [7.762, 9.078, 18.603], [1.469, 0.824, 13.982], [3.485, 1.836, 22.403], [7.296, 1.842, 23.945], [7.618, 0.092, 22.128], [4.774, 3.862, 19.724], [7.293, 8.842, 23.94], [3.484, 5.338, 22.402], [0.096, 0.172, 19.797], [2.365, 7.086, 22.115], [8.736, 8.842, 22.421], [8.85, 8.792, 20.291], [3.666, 3.466, 18.124], [6.916, 0.991, 11.474], [4.893, 0.089, 21.921], [10.113, 1.833, 23.891], [10.144, 0.079, 21.936], [9.992, 6.941, 19.781], [5.408, 0.13, 16.055], [5.328, 6.178, 14.004], [8.641, 5.947, 11.195], [6.803, 3.09, 10.478], [1.68, 9.753, 16.345], [6.496, 3.11, 19.23], [1.809, 8.679, 17.886], [0.688, 9.012, 13.106], [9.564, 7.474, 14.688], [1.009, 2.918, 11.938], [3.339, 9.613, 13.406], [8.286, 0.609, 15.859], [6.308, 4.114, 16.515], [7.039, 1.786, 16.784], [7.944, 0.403, 12.692], [8.55, 9.134, 12.87], [3.549, 5.4, 20.349], [1.695, 1.998, 16.624], [0.884, 0.704, 15.661], [2.351, 5.389, 17.318], [9.291, 0.166, 18.234]]}, "structure_after_r2SCAN": {"cell_angstrom": [10.5, 10.5, 29.0], "elements": "Si O O O O O Si O O O O O Si Si O Si O O O Si O O O Si O Si Si Si O O Si Si O Si Si Si O O O Si Si O Si O O Si O O O O O Si O Si O O O O Si O Si O Si O O O O O O O O O O O O O O O Hf Hf O O O O O Hf Hf Hf Hf O O O O O O O Hf O Hf Hf O Hf O Hf Hf O O O O O Hf O O O O O O Hf O O O Hf O O Hf Hf O Hf O O Hf O Hf Hf O Hf O O O O O O Hf Hf O Pb Pb O O Ti O O O O Ti Pb O Ti O O O Ti Pb O", "tags": "11011111001111111000010010000111011000100000100000101010101000101110011111122212122121211121221121222221222111211212211212111112221221221112221111111111111111111111", "positions_angstrom": [[10.154, 2.42, 11.432], [3.535, 7.488, 18.064], [5.498, 1.942, 7.624], [5.686, 8.138, 11.767], [9.076, 3.608, 11.231], [3.77, 7.799, 9.8], [2.579, 6.852, 9.258], [9.035, 7.167, 17.988], [8.62, 5.064, 6.525], [3.021, 6.167, 7.831], [2.205, 0.222, 11.443], [5.466, 3.512, 13.786], [5.052, 8.625, 10.369], [4.26, 2.393, 13.75], [10.633, 3.487, 14.185], [9.969, 8.778, 13.844], [4.137, 4.84, 11.997], [2.45, 4.68, 5.622], [6.457, 4.384, 7.854], [3.416, 8.642, 6.086], [3.221, 0.674, 7.264], [8.21, 5.744, 9.089], [1.993, 8.897, 6.882], [6.089, 3.212, 6.802], [7.347, 0.55, 14.381], [8.752, 9.887, 7.147], [2.376, 6.126, 6.316], [6.188, 8.374, 7.637], [5.011, 3.895, 5.799], [3.683, 1.797, 9.738], [1.462, 3.615, 13.292], [3.665, 0.828, 11.049], [9.232, 0.253, 5.847], [5.506, 4.915, 12.901], [10.033, 3.552, 15.694], [0.744, 7.982, 7.408], [3.233, 3.182, 7.617], [9.786, 8.64, 7.319], [1.16, 7.614, 8.944], [7.53, 5.58, 7.641], [8.826, 3.444, 6.426], [0.48, 1.343, 7.465], [0.002, 1.269, 5.905], [3.533, 9.895, 5.055], [2.27, 5.818, 10.457], [3.462, 3.5, 6.018], [7.404, 2.807, 5.954], [4.726, 8.61, 7.019], [8.807, 0.345, 8.466], [3.287, 2.171, 5.111], [3.144, 7.156, 12.697], [3.953, 1.818, 8.166], [9.595, 1.309, 12.491], [2.821, 0.724, 5.658], [1.607, 5.169, 12.902], [9.991, 2.781, 5.498], [4.26, 1.709, 12.277], [9.069, 2.975, 7.968], [2.802, 5.78, 11.994], [6.768, 6.92, 7.218], [9.789, 1.638, 8.525], [0.836, 6.633, 6.478], [2.059, 10.057, 12.936], [7.237, 9.408, 6.973], [4.628, 10.159, 10.541], [10.37, 1.736, 9.988], [8.704, 4.546, 15.755], [3.229, 7.18, 5.405], [1.272, 0.677, 5.144], [6.76, 4.862, 11.887], [4.618, 1.414, 14.978], [6.196, 8.534, 9.232], [1.043, 7.194, 17.036], [9.274, 5.216, 20.298], [1.379, 2.03, 19.531], [10.441, 5.258, 23.832], [2.384, 5.263, 23.872], [7.952, 3.515, 22.064], [5.245, 10.337, 19.727], [1.236, 0.008, 23.452], [0.546, 4.646, 16.386], [10.478, 3.507, 21.875], [2.385, 8.757, 23.872], [1.091, 5.329, 19.157], [5.185, 5.269, 23.814], [2.966, 1.62, 18.263], [3.816, 8.762, 22.337], [10.59, 3.644, 19.74], [9.898, 6.369, 16.316], [4.039, 8.834, 20.28], [5.187, 1.769, 23.815], [1.013, 8.454, 19.412], [10.478, 7.009, 21.876], [5.226, 7.014, 21.855], [4.241, 1.677, 20.11], [7.166, 0.221, 19.342], [9.069, 5.265, 22.36], [7.55, 9.666, 16.641], [9.068, 1.765, 22.359], [1.236, 7.01, 23.454], [7.954, 7.017, 22.064], [6.476, 0.017, 23.447], [5.185, 8.766, 23.811], [4.736, 8.007, 13.497], [1.237, 3.509, 23.454], [2.698, 0.009, 22.054], [5.225, 3.512, 21.859], [5.776, 5.475, 18.64], [9.413, 1.735, 20.274], [4.649, 0.316, 17.781], [6.478, 3.516, 23.447], [9.859, 1.918, 15.934], [6.27, 8.397, 19.087], [7.625, 5.267, 23.876], [5.283, 8.881, 15.244], [2.7, 3.512, 22.057], [10.441, 8.765, 23.831], [8.219, 1.858, 18.607], [9.513, 3.319, 18.158], [2.387, 1.758, 23.872], [2.155, 10.325, 18.752], [6.478, 7.017, 23.444], [2.845, 3.16, 14.005], [9.924, 9.974, 15.023], [4.847, 7.004, 19.554], [8.065, 9.001, 18.532], [1.633, 0.759, 13.974], [3.817, 1.762, 22.34], [7.628, 1.768, 23.882], [7.95, 0.018, 22.065], [5.073, 3.782, 19.66], [7.625, 8.768, 23.878], [3.816, 5.264, 22.339], [0.38, 0.066, 19.739], [2.697, 7.012, 22.052], [9.068, 8.768, 22.358], [9.177, 8.73, 20.218], [3.922, 3.392, 18.088], [7.092, 0.917, 11.413], [5.224, 0.015, 21.858], [10.445, 1.759, 23.828], [10.476, 0.005, 21.873], [10.302, 6.855, 19.706], [5.642, 0.078, 15.994], [5.507, 6.139, 13.942], [8.729, 5.948, 11.174], [6.959, 3.063, 10.423], [1.9, 9.629, 16.286], [6.784, 3.059, 19.047], [2.084, 8.58, 17.837], [0.874, 8.943, 13.054], [9.801, 7.377, 14.648], [1.138, 2.852, 11.908], [3.519, 9.596, 13.345], [8.497, 0.522, 15.763], [6.513, 4.048, 16.505], [7.28, 1.702, 16.71], [8.106, 0.294, 12.62], [8.744, 9.019, 12.813], [3.874, 5.329, 20.288], [1.94, 1.891, 16.606], [1.094, 0.606, 15.66], [2.632, 5.304, 17.253], [9.6, 0.068, 18.168]]}, "run_times": ["melt and quench of 2 cells with the learned potential PET-MAD, 64 runs (164 atoms): 3,334 to 6,077 s each on 4 vCPUs (AMD EPYC).", "r²SCAN relaxation, 127 runs (164 atoms): 115 to 1,108 s each on 16 vCPUs (AMD EPYC, Intel Xeon).", "HSE06 single point, 4 runs (164 atoms): 477 to 693 s each on 16 vCPUs (AMD EPYC)."]}